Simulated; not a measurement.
{"material": "amorphous SiO₂/largely crystalline HfO₂ with an oxide layer of 75% Al and 25% Nb", "family": "dipole layers between amorphous silica and largely crystalline hafnia", "design": {"dopant": "Nb", "codopant": "Al", "share": 75}, "added_cations_1e14_per_cm2": {"Al": 5.44, "Nb": 1.81}, "method": "Learned potentials made this structure. NEP89 quenched the two films, and PET-MAD relaxed them, and then, with every mass set to 25 u, melted the middle of the stack at 5000 K, held it at 3200 K for 4.5 ps, cooled it to 1400 K in 9 ps and then to 100 K, and relaxed it. r²SCAN at 500 eV (PAW, Γ point, dipole correction) then relaxed it for up to 12 steps, towards 0.12 eV/Å. Atoms tagged 0 stayed where the potentials put them, and those tagged 2 moved as one body. The undoped stacks' and crystalline oxides' values were calculated beforehand in the DFT code, with the same PAW files. A threshold shift is the vacuum step of a blank, which is the same stack with a layer of HfO₂, less this stack's.", "check_against_measurements": "This method missed its check: for six elements, differences between mean shifts were 0.32 V off, where 0.25 was allowed and predicting no change gives 0.44. That supports a large change's direction, and not its size. The other quantities are unchecked. Measured with Al alone, in other stacks: +40 mV for each 10¹⁴/cm² (Suarez-Segovia et al., IEEE Electron Device Letters), and +0.12 V for 0.56 nm of its oxide (Zheng et al., IEEE Transactions on Electron Devices, 2022). No measured shift was compared for Nb.", "limits": "There is no silicon channel, gate metal or fixed charge, and the layer was put at the interface by hand. The potentials have no explicit long-range electrostatics. PET-MAD's energies favour large dipoles more than r²SCAN's do, so it probably exaggerates differences between layers. The slab's free faces can set its gap. The melt's height is fixed by an assumed volume for each oxide, which the added thickness mostly repeats.", "note": "This is one small glass. Its step scatters from glass to glass by 0.6 to 1.2 V, depending on the layer, so only the mean of many is a prediction. A state's shares are as the DFT code divides it among the atoms, and another division would give other shares.", "zero_of_the_shifts": "The blank only adds HfO₂ to HfO₂, which should shift nothing, yet its vacuum step lies 0.26 ± 0.05 V from that of the stack with no layer, for an unknown cause. So the zero of these shifts is unsure by about that much, and those from the blank were mostly more negative than the measured ones.", "threshold_shift_of_all_cells_V": {"mean": 0.291, "standard_error": 0.074, "cells": 128, "mean_from_the_stack_with_no_layer": 0.556}, "r2SCAN": {"vacuum_step_hafnia_less_silica_eV": -1.965, "slab_gap_eV": 3.784, "highest_filled_state_shares": {"O": 0.95, "Si": 0.01, "Hf": 0.02, "Al": 0.01, "Nb": 0.0}, "lowest_empty_state_shares": {"O": 0.41, "Si": 0.0, "Hf": 0.57, "Al": 0.01, "Nb": 0.02}, "threshold_shift_V": 0.381, "largest_force_left_eV_per_angstrom": 0.112, "dopants": {"Al": {"effective_coordination_number": 4.21, "oxygen_bond_angstrom": 1.793, "share_of_its_oxygens_on_Si": 0.28, "share_of_its_oxygens_on_Hf": 0.72}, "Nb": {"effective_coordination_number": 4.73, "oxygen_bond_angstrom": 1.911, "share_of_its_oxygens_on_Si": 0.2, "share_of_its_oxygens_on_Hf": 0.6}}, "Si_O_Si_bridges": 43, "oxygens_on_one_Si": 10, "O_O_bonds": 0}, "structure_from_the_learned_potentials": {"cell_angstrom": [10.5, 10.5, 29.0], "elements": "O O Si O O O O Si O O O Si O O O Si O Si Si O O O O O O O Si O Si Si O O O Si O O Si O Si O Si O O O O Si O O Si O Si O O O O Si O O Si O O Si Si O O Si Si O Si Si O O O Hf O Hf O Hf Hf Hf Hf Hf O O O O O Hf O O O O O O O Hf O Hf O Hf O Hf O O Hf O Hf O Hf O O O Hf O O O O Hf O O O O O Hf O Hf Hf O O O Hf O Hf O O O O Hf O Hf O O O O Al Al O O O O O Al O Nb O Al O O O Al O O O Al O Nb", "tags": "0111011001111001111101001101100101010000011001100000110001111011000011011112221212222212111212112221222111221211112221221212112112111111222221211111111111111111111111", "positions_angstrom": [[8.967, 6.445, 8.316], [1.597, 3.467, 14.949], [1.516, 3.502, 11.99], [4.983, 6.833, 9.862], [9.405, 0.626, 8.202], [8.076, 5.401, 12.422], [9.327, 4.652, 10.38], [9.169, 3.607, 6.447], [5.308, 5.463, 5.488], [5.147, 2.931, 13.152], [7.798, 0.343, 13.005], [7.813, 6.986, 12.029], [3.838, 7.668, 12.294], [7.286, 8.563, 8.08], [1.901, 3.538, 7.729], [1.887, 1.955, 14.384], [8.69, 0.503, 10.617], [2.005, 4.34, 9.112], [9.81, 10.45, 9.609], [2.785, 9.432, 9.775], [4.008, 9.13, 7.569], [3.544, 4.799, 9.295], [6.119, 5.39, 7.921], [0.86, 5.498, 8.989], [3.388, 0.756, 11.379], [6.761, 1.155, 15.199], [3.455, 10.267, 8.564], [8.3, 2.754, 11.957], [2.097, 10.287, 10.981], [6.698, 5.622, 6.369], [3.082, 10.198, 5.407], [0.751, 0.381, 10.222], [2.336, 0.606, 7.74], [7.727, 1.215, 11.669], [7.866, 4.524, 6.022], [1.573, 2.094, 12.776], [9.377, 0.523, 6.575], [7.292, 7.122, 6.013], [1.704, 3.716, 6.126], [3.676, 7.601, 5.273], [1.979, 0.696, 6.145], [1.588, 9.566, 12.286], [6.298, 7.471, 12.155], [3.804, 6.419, 7.453], [4.608, 0.813, 9.087], [4.419, 3.865, 12.057], [6.204, 1.116, 11.132], [8.884, 2.026, 6.123], [8.414, 7.812, 8.99], [9.402, 3.874, 8.032], [4.685, 5.792, 8.644], [0.396, 0.261, 5.998], [1.488, 3.423, 10.382], [2.856, 4.287, 12.412], [2.661, 4.949, 5.563], [9.754, 5.168, 8.937], [0.123, 4.007, 5.765], [0.08, 4.239, 12.628], [6.913, 10.302, 14.246], [5.142, 5.263, 11.877], [8.066, 7.273, 10.467], [7.172, 8.71, 6.446], [8.992, 4.208, 11.865], [4.491, 2.973, 10.704], [8.358, 9.813, 6.077], [4.127, 9.036, 5.952], [3.829, 6.07, 5.87], [2.122, 2.226, 5.57], [4.951, 6.836, 11.511], [4.696, 1.376, 10.613], [5.762, 9.239, 5.78], [9.641, 8.855, 9.297], [9.447, 5.903, 14.76], [5.341, 2.676, 15.074], [5.085, 1.667, 16.941], [3.648, 9.386, 22.192], [0.146, 5.505, 23.672], [1.895, 1.55, 23.296], [5.197, 5.384, 19.474], [7.143, 4.142, 22.202], [2.799, 4.598, 16.475], [1.896, 6.802, 23.3], [8.886, 5.552, 21.721], [7.148, 7.95, 23.727], [8.884, 0.302, 21.709], [0.146, 7.948, 23.723], [3.865, 9.639, 19.996], [0.145, 4.139, 22.198], [4.627, 4.691, 17.713], [8.174, 7.176, 19.005], [7.855, 9.343, 15.162], [5.398, 8.272, 21.911], [2.924, 10.282, 17.603], [1.895, 5.551, 21.717], [3.807, 6.971, 19.742], [1.923, 0.022, 19.471], [7.143, 2.697, 23.725], [7.145, 9.388, 22.192], [8.892, 3.026, 21.908], [8.976, 5.384, 19.59], [8.895, 8.272, 21.908], [0.144, 9.387, 22.194], [7.14, 0.255, 23.667], [5.686, 9.238, 17.426], [5.605, 5.944, 16.156], [0.234, 9.563, 20.058], [8.891, 1.551, 23.295], [5.394, 3.025, 21.911], [1.929, 3.144, 19.29], [5.397, 5.554, 21.719], [3.349, 1.656, 19.793], [9.17, 4.677, 17.723], [4.01, 8.332, 18.2], [3.408, 1.689, 15.026], [3.647, 0.252, 23.665], [1.897, 3.022, 21.906], [0.146, 2.695, 23.718], [9.796, 8.415, 18.708], [5.393, 0.302, 21.707], [3.646, 7.947, 23.723], [7.083, 4.624, 19.968], [1.896, 8.272, 21.908], [6.774, 4.095, 15.809], [5.397, 6.801, 23.305], [7.505, 7.014, 16.283], [1.616, 7.655, 16.139], [5.393, 1.548, 23.295], [10.476, 6.831, 19.835], [3.492, 4.378, 20.132], [0.137, 0.254, 23.665], [6.806, 0.512, 17.416], [2.54, 2.756, 17.36], [1.894, 6.285, 19.732], [3.476, 6.892, 16.772], [10.162, 7.794, 16.863], [8.174, 9.477, 18.027], [7.142, 5.505, 23.683], [8.894, 6.802, 23.304], [3.642, 2.694, 23.725], [3.646, 4.139, 22.199], [1.893, 0.3, 21.712], [0.255, 4.234, 20.107], [3.645, 5.504, 23.674], [1.409, 5.801, 15.466], [1.411, 9.592, 13.969], [4.368, 8.351, 13.86], [6.29, 0.901, 19.235], [5.453, 9.751, 13.889], [5.196, 7.1, 14.741], [1.131, 0.616, 14.802], [8.652, 7.828, 13.109], [3.395, 1.285, 16.832], [9.603, 3.31, 15.101], [8.976, 7.679, 15.004], [0.288, 8.426, 14.648], [4.817, 0.737, 20.04], [8.281, 1.925, 17.373], [1.823, 8.098, 18.37], [2.794, 8.74, 14.766], [0.212, 4.647, 14.604], [5.731, 6.911, 18.155], [4.342, 4.48, 15.23], [0.831, 1.546, 19.049], [7.105, 8.018, 17.733], [1.794, 5.049, 18.221], [8.468, 3.502, 16.496]]}, "structure_after_r2SCAN": {"cell_angstrom": [10.5, 10.5, 29.0], "elements": "O O Si O O O O Si O O O Si O O O Si O Si Si O O O O O O O Si O Si Si O O O Si O O Si O Si O Si O O O O Si O O Si O Si O O O O Si O O Si O O Si Si O O Si Si O Si Si O O O Hf O Hf O Hf Hf Hf Hf Hf O O O O O Hf O O O O O O O Hf O Hf O Hf O Hf O O Hf O Hf O Hf O O O Hf O O O O Hf O O O O O Hf O Hf Hf O O O Hf O Hf O O O O Hf O Hf O O O O Al Al O O O O O Al O Nb O Al O O O Al O O O Al O Nb", "tags": "0111011001111001111101001101100101010000011001100000110001111011000011011112221212222212111212112221222111221211112221221212112112111111222221211111111111111111111111", "positions_angstrom": [[8.967, 6.445, 8.316], [1.27, 3.324, 14.988], [1.387, 3.478, 12.006], [4.952, 6.814, 9.878], [9.405, 0.626, 8.202], [7.938, 5.356, 12.358], [9.298, 4.654, 10.375], [9.169, 3.607, 6.447], [5.308, 5.463, 5.488], [4.968, 2.888, 13.226], [7.619, 0.329, 13.059], [7.708, 6.957, 12.011], [3.709, 7.626, 12.28], [7.286, 8.563, 8.08], [1.901, 3.538, 7.729], [1.593, 1.838, 14.37], [8.621, 0.425, 10.657], [1.996, 4.334, 9.117], [9.763, 10.441, 9.619], [2.751, 9.431, 9.762], [4.008, 9.13, 7.569], [3.536, 4.791, 9.288], [6.119, 5.39, 7.921], [0.86, 5.498, 8.989], [3.323, 0.722, 11.388], [6.496, 1.072, 15.254], [3.455, 10.267, 8.564], [8.231, 2.709, 11.922], [2.037, 10.251, 10.977], [6.698, 5.622, 6.369], [3.082, 10.198, 5.407], [0.698, 0.376, 10.236], [2.336, 0.606, 7.74], [7.645, 1.167, 11.689], [7.866, 4.524, 6.022], [1.4, 2.043, 12.752], [9.377, 0.523, 6.575], [7.292, 7.122, 6.013], [1.704, 3.716, 6.126], [3.676, 7.601, 5.273], [1.979, 0.696, 6.145], [1.51, 9.51, 12.274], [6.193, 7.425, 12.158], [3.804, 6.419, 7.453], [4.608, 0.813, 9.087], [4.274, 3.831, 12.113], [6.128, 1.131, 11.149], [8.884, 2.026, 6.123], [8.414, 7.812, 8.99], [9.402, 3.874, 8.032], [4.685, 5.792, 8.644], [0.396, 0.261, 5.998], [1.442, 3.435, 10.396], [2.714, 4.24, 12.494], [2.661, 4.949, 5.563], [9.754, 5.168, 8.937], [0.123, 4.007, 5.765], [-0.066, 4.194, 12.653], [6.696, 10.25, 14.266], [4.991, 5.23, 11.915], [8.025, 7.306, 10.475], [7.172, 8.71, 6.446], [8.888, 4.178, 11.828], [4.368, 2.954, 10.753], [8.358, 9.813, 6.077], [4.127, 9.036, 5.952], [3.829, 6.07, 5.87], [2.122, 2.226, 5.57], [4.844, 6.801, 11.521], [4.623, 1.366, 10.625], [5.762, 9.239, 5.78], [9.64, 8.847, 9.297], [9.149, 5.795, 14.791], [5.026, 2.546, 15.142], [4.736, 1.462, 16.98], [3.215, 9.233, 22.267], [-0.287, 5.352, 23.747], [1.462, 1.396, 23.37], [4.792, 5.212, 19.534], [6.71, 3.989, 22.277], [2.441, 4.426, 16.535], [1.463, 6.648, 23.375], [8.453, 5.399, 21.796], [6.715, 7.796, 23.802], [8.451, 0.148, 21.784], [-0.287, 7.794, 23.798], [3.464, 9.475, 20.069], [-0.288, 3.986, 22.272], [4.243, 4.532, 17.782], [7.817, 7.008, 19.046], [7.605, 9.255, 15.183], [4.966, 8.118, 21.986], [2.55, 10.115, 17.645], [1.462, 5.398, 21.792], [3.422, 6.796, 19.801], [1.519, -0.157, 19.517], [6.71, 2.544, 23.8], [6.712, 9.235, 22.267], [8.459, 2.872, 21.984], [8.575, 5.212, 19.66], [8.462, 8.118, 21.983], [-0.288, 9.234, 22.269], [6.707, 0.102, 23.742], [5.339, 9.062, 17.49], [5.248, 5.826, 16.204], [-0.164, 9.377, 20.123], [8.458, 1.398, 23.37], [4.961, 2.872, 21.986], [1.529, 2.962, 19.33], [4.964, 5.4, 21.794], [2.938, 1.482, 19.877], [8.782, 4.537, 17.784], [3.659, 8.166, 18.277], [3.094, 1.564, 15.052], [3.214, 0.099, 23.74], [1.464, 2.869, 21.981], [-0.287, 2.542, 23.793], [9.452, 8.223, 18.742], [4.96, 0.149, 21.782], [3.213, 7.793, 23.798], [6.675, 4.469, 20.052], [1.463, 8.119, 21.983], [6.43, 3.965, 15.909], [4.964, 6.648, 23.38], [7.167, 6.901, 16.313], [1.324, 7.539, 16.148], [4.961, 1.394, 23.37], [10.091, 6.645, 19.885], [3.057, 4.229, 20.203], [-0.295, 0.101, 23.74], [6.466, 0.35, 17.484], [2.192, 2.571, 17.412], [1.509, 6.096, 19.786], [3.158, 6.758, 16.826], [9.857, 7.673, 16.87], [7.836, 9.304, 18.068], [6.71, 5.352, 23.758], [8.462, 6.649, 23.379], [3.21, 2.541, 23.8], [3.213, 3.985, 22.274], [1.46, 0.146, 21.787], [-0.147, 4.064, 20.172], [3.213, 5.351, 23.749], [1.092, 5.674, 15.518], [1.171, 9.451, 13.94], [4.139, 8.27, 13.883], [5.897, 0.676, 19.305], [5.245, 9.66, 13.914], [4.884, 6.97, 14.77], [0.824, 0.489, 14.728], [8.5, 7.766, 13.153], [3.041, 1.109, 16.855], [9.279, 3.214, 15.15], [8.69, 7.57, 15.063], [0.042, 8.313, 14.67], [4.412, 0.567, 20.103], [7.922, 1.789, 17.461], [1.458, 7.929, 18.441], [2.545, 8.616, 14.778], [-0.094, 4.531, 14.639], [5.384, 6.744, 18.24], [4.0, 4.337, 15.313], [0.435, 1.365, 19.098], [6.754, 7.855, 17.782], [1.406, 4.868, 18.264], [8.127, 3.347, 16.545]]}, "run_times": ["melt and quench of 2 cells with the learned potential PET-MAD, 64 runs (166 atoms): 2,433 to 7,485 s each on 4 vCPUs (AMD EPYC, Intel Xeon).", "r²SCAN relaxation, 128 runs (166 atoms): 93 to 1,123 s each on 16 vCPUs (AMD EPYC, Intel Xeon).", "HSE06 single point, 4 runs (166 atoms): 483 to 681 s each on 16 vCPUs (AMD EPYC)."]}